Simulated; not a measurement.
{"formula": "Cs6Au3H2Cl", "space_group": "C2/m", "property": "orbital make-up of the electronic states", "method": {"name": "r²SCAN+rVV10, with Löwdin's projections of the states", "program": "our DFT code", "known_error": "In our tests on 61 crystals, our DFT code and VASP agreed within 0.05 eV on a centre and 1 point on a share nine times in ten, but another choice of orbitals often changes a share by 10 to 60% of itself, and typically moves a centre by 0.1 eV, or by 0.3 for an early metal's d and 0.7 for a metal's p."}, "notes": ["Our DFT code projects the states on free atoms' orbitals, made orthogonal by Löwdin's method, and our own script averages over energy, so counts and shares are approximate.", "A shell's centre is the mean energy of the middle 80% of its filled states, over all its element's atoms, and its marks are the means around their 10% and 90% points. Its count includes its share of the bonds, so a formally empty shell has one too.", "Energies are from the valence-band top, and states are counted down to −12 eV, or −17 for Cs 5p and Cl 3p. A shell may have gaps between its marks, so its centre is a mean and needn't be a level. Weight in a distant band can pull a mark far out, and the centre too.", "The shares of the highest filled and the lowest empty state are means over any states that are degenerate with them. Those within 0.3 eV can differ, since a flatter band nearby can outweigh that state.", "The empty d shell of Cs isn't projected on, so the other atoms' shares take in part of that weight.", "These states are calculated without spin–orbit coupling, which would split Au 5d and Cs 5p.", "The remaining notes are on the crystal's structure and ground state.", "In our tests on compounds of Rh, Ir, Pd, Pt or Au with oxygen or a halogen, the gap in r²SCAN+rVV10 was typically 30 to 50% narrower than HSE06's, which may itself be too wide."], "caution": "Some of these results are doubtful; see the notes after them.", "structure": {"cell": {"a": 21.196, "b": 4.805, "c": 9.763, "beta": 105.16}, "sites": [["Cs", "4i", 0.167, 0, 0.6023], ["Cs", "4i", 0.1739, 0, 0.0622], ["Cs", "4i", 0.4869, 0, 0.2491], ["Au", "2a", 0, 0, 0], ["Au", "4i", 0.3395, 0, 0.675], ["H", "4i", 0.3292, 0, 0.1647], ["Cl", "2c", 0, 0, 0.5]], "relaxed_in": "r²SCAN+rVV10", "starting_structure": "a calculated one from the Alexandria database"}, "values": {"filled_shells": {"Cs 5p": {"electrons_per_atom": 6.0, "centre_eV": -8.12, "lower_mark_eV": -8.4, "upper_mark_eV": -7.9}, "Au 5d": {"electrons_per_atom": 10.0, "centre_eV": -1.84, "lower_mark_eV": -2.0, "upper_mark_eV": -1.8}, "H 1s": {"electrons_per_atom": 1.6, "centre_eV": -0.24, "lower_mark_eV": -0.7, "upper_mark_eV": -0.1}, "Cl 3p": {"electrons_per_atom": 5.8, "centre_eV": -2.64, "lower_mark_eV": -2.8, "upper_mark_eV": -2.5}}, "shares_within_0.3_eV_of_the_valence_band_top_percent": {"H 1s": 74, "Au 5d": 1, "the rest": 25}, "shares_within_0.3_eV_of_the_conduction_band_bottom_percent": {"H 1s": 1, "Cl 3p": 1, "the rest": 98}, "shares_of_the_highest_filled_state_percent": {"H 1s": 66, "the rest": 33}, "shares_of_the_lowest_empty_state_percent": {"Cl 3p": 1, "the rest": 98}}, "ground_state": {"method": "r²SCAN+rVV10", "program": "our DFT code", "energy_above_hull_meV_per_atom": 75, "magnetic_order": "none"}, "notes_on_the_results": {"notes": ["The highest energy at which Cs 5p holds most of the states is −7.87 eV, and the next band begins 5.05 eV above that.", "The rest of the states lies in shells that aren't named, such as most elements' outer s, or in no orbital, as between the atoms. At the conduction-band bottom it is so large that the named shells are a poor description. Most metals' empty p shells aren't projected on, so their neighbours' counts and shares take in part of that weight."]}, "run_times": {"this_property": ["Our DFT code, r²SCAN+rVV10 single point with density of states (12 atoms, 108 k-points, 864-point k-mesh for the density of states): 90 s on 16 vCPUs (Intel Xeon)."]}}